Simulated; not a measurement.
{"formula": "ErVO4", "space_group": "I4_1/amd", "property": "effective masses", "method": {"name": "r²SCAN without spin–orbit coupling or phonons, as the bare bands' conductivity masses, averaged over each edge's carriers at 300 K", "program": "Our DFT code and BoltzTraP2 26.3.1"}, "notes": ["A carrier's mass is the harmonic mean over directions.", "The distance to the next band is the least at one k-point, among the states within 0.1 eV of the edge.", "Real 4f levels, which are left out, can lie within the gap, and then take the place of a band edge.", "The remaining notes are on the crystal's structure and ground state.", "Er is calculated as trivalent, with its 4f electrons held in the core, so their moment and levels are left out. Its PAW file is pslibrary's, regenerated with an added f projector that was set by agreement with VASP.", "The gap in r²SCAN is usually too narrow, but the 4f levels that are left out, above all Pr's and Tb's, can really lie inside a wide gap, and make the real one narrower still."], "caution": "Some of these results are doubtful; see the notes after them.", "structure": {"origin_choice": 2, "cell": {"a": 7.06, "c": 6.233}, "sites": [["Er", "4a", 0, 0.75, 0.125], ["V", "4b", 0, 0.25, 0.375], ["O", "16h", 0, 0.0646, 0.1996]], "relaxed_in": "r²SCAN", "starting_structure": "a measured one from the Crystallography Open Database"}, "values": {"electron_mass_mₑ": 1.2, "electron_masses_by_direction_mₑ": {"in the ab plane": 1.4, "along c": 1.0}, "electron_density_of_states_mass_mₑ": 1.2, "effective_density_of_conduction_states_at_300_K_per_cm3": 3.3e+19, "conduction_bottom_at": "Γ", "distance_to_the_next_conduction_band_eV": 0.57, "hole_mass_mₑ": 4.1, "hole_masses_by_direction_mₑ": {"in the ab plane": 3.5, "along c": 6.8}, "hole_density_of_states_mass_mₑ": 6.0, "effective_density_of_valence_states_at_300_K_per_cm3": 3.7e+20, "valence_top_at": "Γ", "distance_to_the_next_valence_band_eV": 0.08}, "ground_state": {"method": "r²SCAN", "program": "our DFT code", "energy_above_hull_meV_per_atom": 0, "magnetic_order_without_4f_moments": "none"}, "notes_on_the_results": {"on_the_method": {"known_error": "We have no test on bands as narrow as its holes', whose masses depend strongly on the functional, and whose real carriers often hop as small polarons."}}, "run_times": {"this_property": ["Our DFT code, r²SCAN single point with band energies, 2 runs (12 atoms, 4×4×4 k-mesh): 7 s (bands at 1 k-point) and 8 s (bands at 40 k-points) on 4 vCPUs (AMD EPYC).", "Our DFT code, r²SCAN single point with band energies, 4 runs (12 atoms, 4×4×4 k-mesh): from 6 s (bands at 204 k-points) to 8 s (bands at 320 k-points) on 16 vCPUs, summing to 28 s.", "BoltzTraP2, band interpolation and Boltzmann transport (12 atoms, 7 bands, 426 irreducible k-points): 6 s on 4 vCPUs (Intel Xeon).", "Together these used 8.9 vCPU-minutes."]}}